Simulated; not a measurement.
{"formula": "TiGa2", "space_group": "Cmmm", "property": "plasma frequency and Fermi velocity", "method": {"name": "r²SCAN", "program": "The DFT code and BoltzTraP2 26.3.1", "known_error": "In our tests on 28 metals, its plasma frequencies missed the measured ones by 13% in the median and were mostly too high, most of all in the magnets Fe and FeSn, at 1.7 and 2.6 times the measured."}, "notes": ["BoltzTraP2 interpolated the bands from 961 irreducible k-points. The sums over the Fermi surface are at 300 K, without spin–orbit coupling. The plasma frequency is Drude's, unscreened. All electrons are taken to have one mean free path λ, which isn't calculated. Correlations that make electrons heavier are left out."], "structure": {"cell": {"a": 3.851, "b": 12.133, "c": 3.961}, "sites": [["Ti", "4i", 0, 0.3479, 0], ["Ga", "2a", 0, 0, 0], ["Ga", "2c", 0.5, 0, 0.5], ["Ga", "4j", 0, 0.1773, 0.5]], "relaxed_in": "r²SCAN", "starting_structure": "a calculated one from the Alexandria database"}, "values": {"plasma_frequency_eV": 3.79, "rms_fermi_velocity_1e5_m_per_s": 4.91, "resistivity_times_mean_free_path_1e-16_ohm_m2": 17.7, "lowest_plasma_frequency_eV": 3.16, "highest_plasma_frequency_eV": 4.09, "resistivity_times_mean_free_path_along_best_axis_1e-16_ohm_m2": 14.2, "resistivity_times_mean_free_path_along_worst_axis_1e-16_ohm_m2": 25.5}, "ground_state": {"method": "r²SCAN", "program": "dft", "energy_above_hull_meV_per_atom": 0, "magnetic_order": "none"}, "notes_on_the_results": {"notes": ["The plasma frequency is 4.09 eV along a, 4.06 along b and 3.16 along c, with a root mean square of 3.79. On their own k-mesh, these sums have 0.35 states per eV and atom at the Fermi level.", "The resistivity times λ is 14.2 × 10⁻¹⁶ Ω m² along a, 16.6 along b and 25.5 along c, with a harmonic mean of 17.7."]}, "run_times": {"this_property": ["r²SCAN single point with band energies, 3 runs (6 atoms, 480 k-points): from 13 s (bands at 149 k-points) to 16 s (bands at 320 k-points) on 4 vCPUs (AMD EPYC), summing to 44 s.", "r²SCAN single point with band energies, 2 runs (6 atoms, 480 k-points): 8 s (bands at 375 k-points) and 8 s (bands at 961 k-points) on 16 vCPUs (AMD EPYC).", "BoltzTraP2, band interpolation and Boltzmann transport, 3 runs (6 atoms, 3 bands): from 4 s (149 irreducible k-points) to 6 s (961 irreducible k-points) on 4 vCPUs (Intel Xeon), summing to 14 s.", "Together these used 8.1 vCPU-minutes."]}}